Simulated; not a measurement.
{"formula": "ScAl7N8", "space_group": "Cm", "property": "a dopant's or impurity's charge states, levels and formation energy", "of": {"defect": "La on Al's site", "site": ["Al", "2a", 0.0914, 0, 0.6677]}, "series": ["Guests on Al's site in ScAl7N8 (Cm)", "La on Al's site in different crystals"], "results": {"r²SCAN": {"method": {"name": "r²SCAN supercell at one k-point, searched from several starting structures in PBEsol, corrected for its size, and set against HSE06's band edges, with the energies of the states that are stable or nearly so from a larger supercell of 128 atoms", "program": "VASP 6.6.1 for the supercells and the alignment of the band edges, and our DFT code for the host's permittivities, gap in HSE06 and competing phases, with our own scripts for the search, the relaxations and the size correction", "known_error": "As it's run here, against 16 measured levels of s and p elements on a site (12 in Si or Ge), this method was 0.09 eV off on average, or 7% of the gap (34% at worst), where guessing mid-gap is 31% off. That passed our mark. It gave no value for 2 more. The tests of the method as it's run here weren't blind: the calculation, and our rules for which values count, were refined after results on those cases had been seen, though nothing was fitted to them. Localised holes have come out as much as 0.8 eV too deep, which for Zn in Ga₂O₃ was 108% of the measured depth. Formation energies were checked only for 8 interstitial 3d metals in Si, and were 0.43 eV (16%) from measured ones on average, and mostly too low.", "formation_energies": "They are VASP's, all raised by 0.02 eV, which is our DFT code's difference from it on single points at a charge of 0, each with its own elements. That is because VASP's PAW files here are lighter."}, "values": {"host_band_gap_in_HSE06_eV": 5.35, "stable_charges": [1, 0, -1], "transition_levels": [{"charges": "+1/0", "rests_on": "the carrier's orbital in the distorted cell without it, which avoids self-interaction", "above_valence_band_eV": 0.82, "below_conduction_band_eV": 4.53, "kind": "hole localised at the defect"}, {"charges": "0/-1", "above_valence_band_eV": 5.28, "below_conduction_band_eV": 0.06}], "formation_energy_with_fermi_level_at_valence_band_top_eV": {"+1": 1.52, "0": 2.33, "-1": 7.62, "-2": 13.26}, "formation_energy_with_fermi_level_in_mid_gap_eV": 2.33, "growth_for_these_energies": {"favours_the_defect": "most", "chemical_potentials_from_elements_at_0_K_eV": {"La": -0.42, "Al": -0.59}, "in_equilibrium_with": ["the phases into which the crystal would decompose, in its place", "solid La₂AlN₃ (structure by analogy)", "solid AlN from the Materials Project"]}, "unpaired_electrons": {"+1": 1, "0": 0, "-1": 1}, "capture_of_a_carrier": {"charge_before": 1, "captures": "electron", "zero_phonon_line_eV": 4.53, "relaxation_energy_eV": 0.62, "mean_phonon_energy_meV": 69, "huang_rhys_factor": 8.9, "classical_barrier_to_nonradiative_capture_eV": 6.21, "emission_peak_if_radiative_eV": 3.91, "emission_width_at_300_K_eV": 0.52}}, "bader_charges": {"method": "Bader's partition of r²SCAN's density in our DFT code, on VASP's structures and spins, in units of e. They are usually much smaller than formal charges.", "by_the_cell's_charge": {"0": {"guest": 1.81, "atom_that_it_replaces": 2.49, "nearest_neighbours": [{"element": "N", "count": 4, "mean_charge": -2.29, "in_the_perfect_crystal": -2.46}]}, "−1": {"guest": 1.64, "atom_that_it_replaces": 2.49, "nearest_neighbours": [{"element": "N", "count": 4, "mean_charge": -2.32, "in_the_perfect_crystal": -2.46}]}}}, "second_code": {"method": "Our DFT code repeated the stable states in r²SCAN as single points on VASP's structures and spins, with its own PAW files and its own energies of the elements. It then searched each for a lower electronic state, with the spin free and the atoms held. The structures, the band edges, any change in a larger supercell and any hydrogen-like estimate are taken from the first calculation, so those aren't checked. For a localised carrier only the closed shell at its structure was repeated, since its energy is taken from that.", "levels_above_valence_band": {"(+1/0)": {"VASP_eV": 0.82, "dft_eV": 0.81, "difference_as_percent_of_the_gap": -0.2}, "(0/−1)": {"VASP_eV": 5.28, "dft_eV": 5.27, "difference_as_percent_of_the_gap": -0.2}}, "formation_energy_from_the_elements_in_mid_gap": {"VASP_eV": 2.48, "dft_eV": 2.51, "difference_as_percent": 0.9}, "search_by_charge": {"0": "It found no state more than 0.05 eV lower.", "−1": "It found no state more than 0.05 eV lower."}}, "g0w0": {"method": "Our DFT code ran G₀W₀ from r²SCAN, without spin–orbit coupling, on the host's own cell, with a k-mesh of 3×3×3, and on the defect's closed shells, with the supercell's 64 sites and one k-point. A closed shell's quasiparticle gives the level with the atoms held, and our own code corrects that for the cell's size, taking its charge as a point. VASP's energy of the relaxation that follows is added where an electron leaves, and subtracted where one arrives. A level that takes several electrons at once is the mean of its steps. These levels weren't converged in the cell's size or checked against measurements, and a d or f level can depend strongly on the functional from which G₀W₀ starts.", "host's_gap_eV": 5.98, "levels": {"(0/−1)": {"r²SCAN's_level_as_percent_of_HSE06's_gap": 99, "G₀W₀'s_level_above_its_valence_band_eV": 5.66, "as_percent_of_its_gap": 95, "steps": [{"from_charge": 0, "to_charge": -1, "G₀W₀'s_level_with_the_atoms_held_eV": 6.24, "r²SCAN's_relaxation_energy_eV": 0.59, "change_in_a_larger_supercell_eV": 0.01}]}}}}, "HSE06": {"method": {"name": "HSE06 supercell at one k-point, with the atoms relaxed from where r²SCAN left them after a search in PBEsol, and corrected for its size, with r²SCAN's changes of energy in a larger supercell of 128 atoms", "program": "Our DFT code, after the semilocal runs in VASP 6.6.1, with our own scripts for the search, the relaxations and the size correction", "known_error": "As it's run here, against 18 measured levels of s and p elements on a site (13 in Si or Ge), this method was 0.08 eV off on average, or 9% of the gap (36% at worst), and mostly too high, where guessing mid-gap is 32% off. That passed our mark. The tests of the method as it's run here weren't blind: the calculation, and our rules for which values count, were refined after results on those cases had been seen, though nothing was fitted to them. It usually binds a localised hole less deeply than the study in r²SCAN does."}, "values": {"host_band_gap_eV": 5.35, "stable_charges": [1, 0, -1], "transition_levels": [{"charges": "+1/0", "above_valence_band_eV": 0.54, "below_conduction_band_eV": 4.8}, {"charges": "0/-1", "above_valence_band_eV": 5.27, "below_conduction_band_eV": 0.08}], "capture_of_a_carrier": {"charge_before": 1, "captures": "electron", "zero_phonon_line_eV": 4.8, "relaxation_energy_eV": 0.71, "mean_phonon_energy_meV": 70, "huang_rhys_factor": 10.1, "classical_barrier_to_nonradiative_capture_eV": 5.85, "emission_peak_if_radiative_eV": 4.09, "emission_width_at_300_K_eV": 0.56}}}, "DD-RSH-CAM": {"method": {"name": "DD-RSH-CAM supercell at one k-point, with the atoms relaxed from where r²SCAN left them after a search in PBEsol, and corrected for its size, with r²SCAN's changes of energy in a larger supercell of 128 atoms", "program": "Our DFT code, after the semilocal runs in VASP 6.6.1, with our own scripts for the search, the relaxations and the size correction", "known_error": "As it's run here, against 16 measured levels of s and p elements on a site (13 in Si or Ge), this method was 0.10 eV off on average, or 10% of the gap (42% at worst), and mostly too high, where guessing mid-gap is 31% off. That passed our mark. It gave no value for 2 more. The tests of the method as it's run here weren't blind: the calculation, and our rules for which values count, were refined after results on those cases had been seen, though nothing was fitted to them. Localised holes have come out over 1 eV too deep, which for Li in MgO is over 150% of the measured depth."}, "values": {"host_band_gap_eV": 6.0, "stable_charges": [2, 1, 0, -1], "transition_levels": [{"charges": "+2/+1", "above_valence_band_eV": 0.56, "below_conduction_band_eV": 5.45}, {"charges": "+1/0", "above_valence_band_eV": 1.11, "below_conduction_band_eV": 4.9}, {"charges": "0/-1", "above_valence_band_eV": 5.84, "below_conduction_band_eV": 0.17}], "capture_of_a_carrier": {"charge_before": 1, "captures": "electron", "zero_phonon_line_eV": 4.9, "relaxation_energy_eV": 0.77, "mean_phonon_energy_meV": 72, "huang_rhys_factor": 10.7, "classical_barrier_to_nonradiative_capture_eV": 5.5, "emission_peak_if_radiative_eV": 4.12, "emission_width_at_300_K_eV": 0.59}}}}, "agreement": "The functionals r²SCAN, HSE06 and DD-RSH-CAM agree that this defect can turn positive (a donor level) or negative (an acceptor level), but not on its charges: in r²SCAN and HSE06 it is stable at a charge of +1, 0 and −1; in DD-RSH-CAM at +2, +1, 0 and −1. A level counts here however deep it is, and needn't dope the crystal. Of the levels that can be compared, (+1/0) differs most: r²SCAN, HSE06 and DD-RSH-CAM put it 15%, 10% and 19% of the way up their gaps, and differ by 9% of the gap. These results aren't independent: the hybrids start from r²SCAN's structures and spins, or from each other's, and try no other charge, and r²SCAN takes HSE06's band edges.", "formation_energy_from_the_elements_in_mid_gap": {"about": "The guest comes from its element at 0 K, and any atom that it replaces returns to its own, so no compound limits their chemical potentials. The Fermi level is in the middle of HSE06's gap, and each method has its own lowest charge there. The elements have r²SCAN's structures and magnetic orders in each method, but for weak moments and moves worth under 0.05 eV, and any change that r²SCAN found in a larger supercell is added in each. Unless it's noted otherwise, the r²SCAN and rev-vdW-DF2 values are VASP's, shifted by our DFT code's difference from it on single points in r²SCAN. The HSE06 value comes from the same code and supercells as its levels, with no dispersion forces. The rev-vdW-DF2 value comes from single points in VASP on r²SCAN's structures and spins, at each charge within 0.5 eV of the lowest in r²SCAN. HSE06's and rev-vdW-DF2's formation energies haven't been checked against measurements. HSE06's value rests on elemental La, and a hybrid is poorly suited to a metal with partly filled d bands.", "r²SCAN": {"program": "VASP, shifted towards our DFT code", "charge": 0, "energy_eV": 2.51}, "HSE06": {"program": "our DFT code", "charge": 0, "energy_eV": 2.42, "by_charge_with_fermi_level_at_valence_band_top_eV": {"+1": 1.88, "0": 2.42, "−1": 7.68}}, "rev-vdW-DF2": {"program": "VASP, shifted towards our DFT code", "charge": 0, "energy_eV": 2.61}, "agreement": {"on_the_sign": "they agree", "spread_eV": 0.19, "spread_as_percent_of_the_mean_size": 8}}, "explaining_quantities": {"about": "These are for the first supercell, and the charges that came out stable, except those whose energy is only an estimate. Each functional relaxes from the last one's structure, and stops once it's predicted to gain under 8 meV more (16 in r²SCAN, after its first step), so distances may be a few hundredths of an Å off its own minimum, or still the last one's. One k-point can split bonds that should be equal, by as much as 6% for a soft centre in a narrow gap, and so a splitting of that size doesn't show a real distortion. A guest's move off its site may be false too. Orbitals are Kohn–Sham ones at the supercell's one k-point, which misses the band edges, and count from that functional's own valence-band top with no correction for the cell's charge, so they aren't transition levels. The nearest atoms needn't all be bonded.", "host_band_edges_on_r²SCAN's_structure_with_the_mean_potentials_aligned": {"r²SCAN": {"valence_band_top_eV": 0.0, "conduction_band_bottom_eV": 4.67}, "HSE06": {"valence_band_top_eV": -0.62, "conduction_band_bottom_eV": 4.72}}, "host_static_permittivity_in_r²SCAN_principal_values": [8.4, 8.5, 10.1], "r²SCAN": {"moments_and_shares": "within VASP's atomic spheres", "nearest_atoms_of_the_replaced_atom_Å": {"N": [1.89, 1.92, 1.92, 1.92]}, "by_charge": {"+1": {"nearest_atoms_Å": {"N": [2.27, 2.27, 2.29, 2.34]}, "guest_off_its_site_Å": 0.18, "largest_move_of_a_host_atom_Å": 0.55, "percent_of_the_trapped_carrier_on_the_guest": 19}, "0": {"nearest_atoms_Å": {"N": [2.3, 2.3, 2.3, 2.37]}, "guest_off_its_site_Å": 0.02, "largest_move_of_a_host_atom_Å": 0.46, "the_cell's_moment_μB": 0, "highest_filled_orbital": {"eV": 0.21, "percent_on_the_guest": 15}, "lowest_empty_orbital": {"eV": 4.8, "percent_on_the_guest": 28}}, "-1": {"nearest_atoms_Å": {"N": [2.29, 2.31, 2.33, 2.41]}, "guest_off_its_site_Å": 0.15, "largest_move_of_a_host_atom_Å": 0.47, "the_cell's_moment_μB": 1, "moment_on_the_guest_μB": 0.15, "highest_filled_orbital": {"eV": 3.89, "percent_on_the_guest": 27}, "lowest_empty_orbital": {"eV": 4.84, "percent_on_the_guest": 31}}}}, "HSE06": {"moments_and_shares": "Hirshfeld's and Voronoi's, in our DFT code", "nearest_atoms_of_the_replaced_atom_Å": {"N": [1.9, 1.92, 1.92, 1.92]}, "by_charge": {"+1": {"nearest_atoms_Å": {"N": [2.27, 2.27, 2.31, 2.33]}, "guest_off_its_site_Å": 0.18, "largest_move_of_a_host_atom_Å": 0.57, "the_cell's_moment_μB": 1, "moment_on_the_guest_μB": 0.1, "highest_filled_orbital": {"eV": 0.04, "percent_on_the_guest": 6}, "lowest_empty_orbital": {"eV": 1.44, "percent_on_the_guest": 11}}, "0": {"nearest_atoms_Å": {"N": [2.29, 2.29, 2.29, 2.35]}, "guest_off_its_site_Å": 0.03, "largest_move_of_a_host_atom_Å": 0.45, "the_cell's_moment_μB": 0, "highest_filled_orbital": {"eV": 0.16, "percent_on_the_guest": 8}, "lowest_empty_orbital": {"eV": 5.66, "percent_on_the_guest": 15}}, "-1": {"nearest_atoms_Å": {"N": [2.29, 2.3, 2.32, 2.4]}, "guest_off_its_site_Å": 0.15, "largest_move_of_a_host_atom_Å": 0.47, "the_cell's_moment_μB": 1, "moment_on_the_guest_μB": 0.21, "highest_filled_orbital": {"eV": 4.28, "percent_on_the_guest": 16}, "lowest_empty_orbital": {"eV": 5.66, "percent_on_the_guest": 18}}}}, "DD-RSH-CAM": {"moments_and_shares": "Hirshfeld's and Voronoi's, in our DFT code", "nearest_atoms_of_the_replaced_atom_Å": {"N": [1.9, 1.92, 1.92, 1.92]}, "by_charge": {"+2": {"nearest_atoms_Å": {"N": [2.24, 2.24, 2.32, 2.37]}, "guest_off_its_site_Å": 0.13, "largest_move_of_a_host_atom_Å": 0.52, "the_cell's_moment_μB": 2, "moment_on_the_guest_μB": 0.19, "highest_filled_orbital": {"eV": -0.14, "percent_on_the_guest": 3}, "lowest_empty_orbital": {"eV": 2.39, "percent_on_the_guest": 10}}, "+1": {"nearest_atoms_Å": {"N": [2.27, 2.27, 2.33, 2.34]}, "guest_off_its_site_Å": 0.14, "largest_move_of_a_host_atom_Å": 0.56, "the_cell's_moment_μB": 1, "moment_on_the_guest_μB": 0.1, "highest_filled_orbital": {"eV": 0.02, "percent_on_the_guest": 5}, "lowest_empty_orbital": {"eV": 2.62, "percent_on_the_guest": 12}}, "0": {"nearest_atoms_Å": {"N": [2.29, 2.29, 2.29, 2.35]}, "guest_off_its_site_Å": 0.03, "largest_move_of_a_host_atom_Å": 0.45, "the_cell's_moment_μB": 0, "highest_filled_orbital": {"eV": 0.13, "percent_on_the_guest": 8}, "lowest_empty_orbital": {"eV": 6.55, "percent_on_the_guest": 16}}, "-1": {"nearest_atoms_Å": {"N": [2.29, 2.3, 2.33, 2.4]}, "guest_off_its_site_Å": 0.14, "largest_move_of_a_host_atom_Å": 0.47, "the_cell's_moment_μB": 1, "moment_on_the_guest_μB": 0.21, "highest_filled_orbital": {"eV": 4.51, "percent_on_the_guest": 16}, "lowest_empty_orbital": {"eV": 6.55, "percent_on_the_guest": 19}}}}}, "structure": {"host": {"relaxed_in": "r²SCAN", "relaxed_by": "our DFT code", "cell": {"a": 10.037, "b": 6.322, "c": 7.426, "beta": 132.42}, "sites": [["Sc", "2a", 0, 0, 0], ["Al", "2a", 0.0914, 0, 0.6677], ["Al", "2a", 0.5068, 0, 0.0055], ["Al", "2a", 0.5827, 0, 0.6645], ["Al", "4b", 0.2545, 0.253, 0.5017], ["Al", "4b", 0.3413, 0.2476, 0.1728], ["N", "2a", 0.2063, 0, 1.0004], ["N", "2a", 0.2828, 0, 0.6684], ["N", "2a", 0.7005, 0, 0.0034], ["N", "2a", 0.7621, 0, 0.6476], ["N", "4b", 0.0329, 0.2643, 0.1804], ["N", "4b", 0.4455, 0.2523, 0.5034]], "starting_structure": "an ordered model of a disordered alloy, made by putting other elements into a structure from the Materials Project or the Crystallography Open Database and relaxing it with the learned potential PET-OMat"}, "defect_in_r²SCAN": {"supercell_vectors_Å": [[-5.012, 6.322, 5.48], [5.012, 6.322, -5.48], [-5.026, 6.322, -5.484]], "the_16_nearest_atoms_from_the_guest_by_charge_Å": {"+1": [["N", -0.6, 0.13, 2.18], ["N", -0.7, 1.95, -0.93], ["N", -0.8, -1.88, -1.05], ["N", 2.33, 0.13, 0.14], ["N", -3.07, 0.12, -0.02], ["Al", 2.65, -1.5, -0.81], ["Al", 0.03, -1.55, -2.75], ["Al", -0.02, -3.18, 0.11], ["Al", -2.69, -1.51, -0.84], ["Al", 0.01, 1.8, -2.66], ["Al", -2.57, 1.75, -0.83], ["Al", 2.62, 1.76, -0.81], ["Al", 0.01, -1.44, 2.96], ["Sc", -2.65, 0.13, 2.0], ["Al", 2.65, 0.13, 2.01], ["Al", -0.04, 3.35, 0.08]], "0": [["N", -0.7, 0.0, 2.19], ["N", -0.79, -1.88, -1.07], ["N", -0.79, 1.88, -1.07], ["N", 2.37, 0.0, 0.05], ["N", -3.13, 0.0, -0.13], ["Al", 2.6, 1.63, -0.9], ["Al", 2.6, -1.63, -0.9], ["Al", -0.04, -1.67, -2.76], ["Al", -0.04, 1.67, -2.76], ["Al", -2.63, -1.63, -0.94], ["Al", -2.63, 1.63, -0.94], ["Al", -0.09, -3.24, -0.03], ["Al", -0.09, 3.24, -0.03], ["Al", 2.63, 0.0, 1.93], ["Al", -0.05, -1.58, 2.89], ["Al", -0.05, 1.58, 2.89]], "-1": [["N", -0.52, 0.1, 2.23], ["N", -0.66, -1.86, -1.2], ["N", -0.66, 1.94, -1.12], ["N", 2.41, 0.06, -0.01], ["Al", -2.48, -1.55, -0.93], ["N", -3.07, 0.12, -0.23], ["Sc", -2.56, -0.03, 1.8], ["Al", 0.03, -3.18, -0.1], ["Al", -2.5, 1.71, -1.01], ["Al", 0.08, -1.5, 2.84], ["Al", 2.69, -1.55, -0.97], ["Al", 0.1, -1.61, -2.84], ["Al", 0.04, 3.29, -0.07], ["Al", 2.72, 0.07, 1.85], ["Al", 2.67, 1.69, -0.96], ["Al", 0.09, 1.75, -2.8]]}}}, "notes": {"on all the methods": ["Charges from +2 to −4 were calculated, in a supercell of 64 atoms whose images lie 9.8 Å apart. There, at one mean-value k-point, away from Γ, VASP relaxed 153 defect structures with PBEsol, and then, with r²SCAN, the best at each charge that the defect held. A relaxation stops, often at its first step in the second functional, once it is predicted to gain under 4 meV more in the first or 8 meV in the second (16 after its first step), and that gain is counted. One that runs out of steps may have up to 50 meV left. The size correction (after Kumagai and Oba) uses a static permittivity of 8.4 to 10.1 by axis. Of the structures in PBEsol, 16 began from random distortions on the reported site, at charges of +1, 0, −1 and −2. Where PBEsol left other forms near the best there, the lowest few were relaxed in r²SCAN too. Last, two in PBEsol began from the best structure of a nearby charge. That stage found no clearly lower state that is counted. Each of three sites of Al had its own search through the charges. The numbers here are for the site Al1, on which the defect costs least in r²SCAN, to within 0.1 eV, in mid-gap. Of the five sites that Al has, only three were calculated.", "The levels on the other sites are only for information, and are from r²SCAN's energies in the first supercell, counted from HSE06's valence-band top. On Al2 it costs 0.01 eV more in mid-gap, and has (+1/0) at 0.85 eV; (0/−1) at 5.06 eV. On Al4 it costs 0.62 eV more in mid-gap, and has (+1/0) at 0.92 eV; (0/−1) at 5.29 eV.", "An electron that might trap itself beside it wasn't sought.", "Only the nearest neighbours are listed, so longer bonds may be left out.", "An element's sites are numbered in the order in which the structure lists them.", "Every value leaves out spin–orbit coupling, which in r²SCAN hardly changes the host's gap.", "The host was relaxed with its symmetry kept. On a coarser k-mesh that both codes took, VASP's gap with the supercell's PAW files differs from our DFT code's in HSE06 by −0.011 eV (−0.2%), and in DD-RSH-CAM by −0.051 eV (−0.8%). The conduction-band bottom is set by our DFT code's gap, so depths below it from VASP's cells would change by as much against VASP's own.", "DD-RSH-CAM's share of exact exchange comes from the electronic permittivity in r²SCAN, and wasn't made self-consistent. Fitted to the screening in the random-phase approximation on r²SCAN's bands, its inverse range is 1.42 Å⁻¹.", "The search can still miss a lower structure. In 91 settled defects of a random sample, twelve further random starting structures at each charge that they held lowered the least energy at some Fermi level by over 0.1 eV in 11, in r²SCAN's first supercell. The median of those falls was 0.4 eV (17% of the gap), and the largest 1.9 eV. Counting unstable charges too, 27 of 424 states fell by over 0.1 eV. This record's values include no such further random structures.", "To scale any error here, 0.1 eV is 1.9% of this crystal's gap in HSE06. The tests and other runs of ours that the methods' notes cite mostly used earlier builds of the programs."], "on r²SCAN": ["Aligned by the mean electrostatic potential, HSE06's valence-band top lies 0.62 eV below r²SCAN's, and its conduction-band bottom 0.05 eV above r²SCAN's, whose gap is 4.67 eV with the supercell's settings. Unless it is said below, a deep level stays put while those edges move, so its depth changes by that edge's shift.", "With r²SCAN, VASP also relaxed the states that are stable or nearly so in a larger supercell, of 128 atoms whose images lie 11.9 Å apart, and corrected them likewise. That changed their energies by +0.09 eV at +1, +0.08 eV at +1 with the hole trapped, +0.12 eV at 0, +0.13 eV at −1 and +0.13 eV at −2. The results include those changes, while the structures and the relaxation that follows a capture are the first cell's. Any other charge takes the change of the nearest one that was repeated without a trapped carrier. Counting from the valence-band top, the first cell alone gave (+1/0) at 0.78 eV; (0/−1) at 5.28 eV. A still larger cell might move the formation energy by up to as much again, either way.", "At the level (+1/0) the hole is localised on a single N (one with 3 Al and 1 La neighbours). Its energy is taken from the orbital that it empties, in the distorted cell with that orbital filled, since r²SCAN would spread it out, and moves with the valence-band top from r²SCAN to HSE06.", "At a charge of 0, it has 4 N at 2.30 to 2.37 Å, where Al had 4 N at 1.91 Å. At a charge of −1, with one unpaired electron and 70% of the atoms' spin on one Sc and one La, it has 4 N at 2.29 to 2.41 Å, where Al had 4 N at 1.91 Å. At a charge of +1 the defect has the localised hole. 51% of its orbital is on one N, with 19% on one La nearby. The N's 3 bonds to Al, of 1.86 Å, lengthen by 0.07 Å, and its bond to La, of 2.30 Å, hardly changes.", "These energies put the crystal 84 meV per atom above its competing phases of other formulas, so it is taken as level with them, which narrows the chemical potentials' range or fixes them.", "At a charge of +1 the defect can capture an electron from the conduction-band bottom, which frees 4.53 eV. The atoms then move, by 2.2 amu^½ Å in mass-weighted distance, and give 0.62 eV to phonons, so the emission peaks at 3.91 eV. Of that relaxation, 0.23 eV is the correction for the cell's size, mostly for the ions' polarisation beyond it. The motion and its forces are only those within the cell. By the forces that set off that motion, the phonons' mean energy is 69 meV, and so the Huang–Rhys factor is 8.9. That makes the band 0.49 eV wide at half its height in the cold, and 0.52 eV at 300 K. The two states' parabolas cross 6.2 eV up, which is the classical barrier to capture without light. Any error in HSE06's gap passes into these energies. Stiff modes rule the phonons' mean energy, so the Huang–Rhys factor is a lower bound. In our tests of an earlier version of this method in GaN, emission peaks were 0.15 to 0.9 eV too low, or 4 to 26% of its gap.", "Where La has a partly filled d or f shell, its levels are less sure, since r²SCAN misplaces such a shell.", "By this method a hole also traps itself in the perfect crystal, by 0.40 eV, so no more than the rest of its depth binds it to the defect.", "These numbers aren't settled, and are only for information. With the Fermi level at the valence-band top, the formation energy came out at 2.56 eV at a charge of +2.", "With the Fermi level at the valence-band top, the formation energy is 19.59 eV at a charge of −3 and 26.22 eV at −4. By these runs those charges are never stable, and in a larger cell the defect may not keep them.", "N₂ is taken as no richer than at 1000 K and 1 bar, and all else is at 0 K. No growth is in equilibrium with so unstable a crystal. ", "The supercell's shape and volume were held, and the strain around this La reaches its images, so the formation energies may be too high or too low.", "The level (0/−1) lies so near the conduction-band bottom that the charge −1 may not be stable. HSE06 often makes so wide a gap too narrow, by a few tenths of an eV or, in the widest, by over 2 eV, so levels may lie further from one edge or both than is given, and one just inside the true gap may be missed. The edges' error also passes into the formation energies of charged states, and of those with a shallow or localised carrier.", "The chemical potentials rest on energies at 0 K in r²SCAN, by our DFT code, of the elements, the host and any competing phases, each relaxed within its symmetry and searched for lower magnetic states in small cells. Those phases were picked from lists of known and predicted crystals by earlier calculations and learned potentials' estimates, so one may have been missed. Unmeasured cells that seem to be only the host with a little of the guest weren't counted.", "The formation energy depends only on the difference between the two chemical potentials, and other pairs may give the same.", "The potentials depend on a compound of which our lists have no measured structure. If it isn't really so stable, the defect would usually cost less."], "on HSE06": ["Our DFT code then relaxed the perfect cell and eight of the defect's structures in HSE06, on the same lattice. The perfect cell's atoms moved by up to 0.01 Å, which gained 0.01 eV, and the defect's structures were given the same moves beforehand. The valence-band top and the gap of 5.35 eV are HSE06's by our DFT code for the crystal's own cell, whose atoms were relaxed likewise, but on a k-mesh and with its symmetry kept. That hardly changed the gap.", "At each structure's end our DFT code searched for a lower electronic state, with the net spin free. The atoms were held in that search, so it can miss a state that is lower only once they have moved. For the states that count it found none more than 0.03 eV lower.", "With r²SCAN, VASP also relaxed the states that are stable or nearly so in a larger supercell, of 128 atoms whose images lie 11.9 Å apart, and corrected them likewise. That changed their energies by +0.08 eV at +1, +0.12 eV at 0, +0.13 eV at −1 and +0.13 eV at −2. HSE06 wasn't run in that cell, and its energies at those charges are given the same changes. Any other charge takes the change of the nearest one that was repeated without a trapped carrier. Where its own hole is spread and not trapped, that state takes the change of the one without it.", "As the Fermi level rises through the gap, the defect's charge goes from +1 to 0, then −1. (+1/0) lies 0.54 eV above the valence-band top and 4.80 eV below the conduction-band bottom. (0/−1) lies 5.27 eV above the valence-band top and 0.08 eV below the conduction-band bottom.", "Counting from the valence-band top, the study from r²SCAN's energies, in the same gap, has (+1/0) at 0.82 eV; (0/−1) at 5.28 eV. That study's energy at a charge of +1 isn't plain r²SCAN's, whose self-interaction tends to spread a carrier. The trapped hole's energy is taken from its orbital, as calculated in the same structure without that carrier.", "At a charge of 0, it has 4 N at 2.29 to 2.35 Å, where Al had 4 N at 1.91 Å. At a charge of +1, with one unpaired electron and 59% of the atoms' spin on one N, it has 4 N at 2.27 to 2.33 Å, where Al had 4 N at 1.91 Å. At a charge of −1, with one unpaired electron and 47% of the atoms' spin on one Sc and one La, it has 4 N at 2.29 to 2.40 Å, where Al had 4 N at 1.91 Å.", "The defect's own relaxation in HSE06 gained 0.04 eV at +2, 0.06 eV at +1, 0.01 eV at 0, 0.01 eV at −1, 0.01 eV at −2, 0.02 eV at −3 and 0.01 eV at −4. With self-interaction taken out, the study in r²SCAN traps a hole 0.82 eV from the valence-band top, at a charge of +1. Methods can differ by half an eV or more on such a carrier, even on one structure.", "At a charge of +1 the defect can capture an electron from the conduction-band bottom, which frees 4.80 eV. The atoms then move, by 2.3 amu^½ Å in mass-weighted distance, and give 0.71 eV to phonons, so the emission peaks at 4.09 eV. Of that relaxation, 0.21 eV is the correction for the cell's size, mostly for the ions' polarisation beyond it. The motion and its forces are only those within the cell. By the forces that set off that motion, the phonons' mean energy is 70 meV, and so the Huang–Rhys factor is 10. That makes the band 0.53 eV wide at half its height in the cold, and 0.56 eV at 300 K. The two states' parabolas cross 5.8 eV up, which is the classical barrier to capture without light. Any error in HSE06's gap passes into these energies. Stiff modes rule the phonons' mean energy, so the Huang–Rhys factor is a lower bound. This hybrid's light, as it's calculated here, wasn't checked against measurement.", "Where La has a partly filled d or f shell, its levels are less sure, since its starting structures and spins come from semilocal functionals, and a hybrid too can misplace such a shell.", "The level (0/−1) lies so near the conduction-band bottom that the charge −1 may not be stable. HSE06 often makes so wide a gap too narrow, by a few tenths of an eV or, in the widest, by over 2 eV, so levels may lie further from one edge or both than is given, and one just inside the true gap may be missed.", "The search can miss holes that are trapped on separate anions, and the hybrid was given a further start for them only where its notes say so, on one choice of atoms. So a state with several holes may lie lower than any here, by some tenths of an eV or more, which would move or add levels on the valence band's side."], "on DD-RSH-CAM": ["Our DFT code then relaxed the perfect cell and eight of the defect's structures in DD-RSH-CAM, on the same lattice. The perfect cell's atoms moved by up to 0.01 Å, which gained 0.01 eV, and the defect's structures were given the same moves beforehand. The valence-band top and the gap of 6.00 eV are DD-RSH-CAM's by our DFT code for the crystal's own cell, whose atoms were relaxed likewise, but on a k-mesh and with its symmetry kept. That hardly changed the gap. DD-RSH-CAM's share of exact exchange falls from 100% at short range to 22% at long range, which is the inverse of the crystal's electronic permittivity, and is half way between at 0.3 Å.", "At each structure's end our DFT code searched for a lower electronic state, with the net spin free. The atoms were held in that search, so it can miss a state that is lower only once they have moved. For the states that count it found none more than 0.03 eV lower.", "With r²SCAN, VASP also relaxed the states that are stable or nearly so in a larger supercell, of 128 atoms whose images lie 11.9 Å apart, and corrected them likewise. That changed their energies by +0.08 eV at +1, +0.12 eV at 0, +0.13 eV at −1 and +0.13 eV at −2. DD-RSH-CAM wasn't run in that cell, and its energies at those charges are given the same changes. Any other charge takes the change of the nearest one that was repeated without a trapped carrier. Where its own hole is spread and not trapped, that state takes the change of the one without it.", "As the Fermi level rises through the gap, the defect's charge goes from +2 to +1, then 0, then −1. (+2/+1) lies 0.56 eV above the valence-band top and 5.45 eV below the conduction-band bottom. (+1/0) lies 1.11 eV above the valence-band top and 4.90 eV below the conduction-band bottom. (0/−1) lies 5.84 eV above the valence-band top and 0.17 eV below the conduction-band bottom.", "Counting from the valence-band top, the study from r²SCAN's energies, in HSE06's gap of 5.3 eV, has (+1/0) at 0.82 eV; (0/−1) at 5.28 eV. That puts (+1/0) 4.53 eV and (0/−1) 0.06 eV below HSE06's conduction-band bottom. That study's energy at a charge of +1 isn't plain r²SCAN's, whose self-interaction tends to spread a carrier. The trapped hole's energy is taken from its orbital, as calculated in the same structure without that carrier.", "At a charge of 0, it has 4 N at 2.29 to 2.35 Å, where Al had 4 N at 1.91 Å. At a charge of +1, with one unpaired electron and 66% of the atoms' spin on one N, it has 4 N at 2.27 to 2.34 Å, where Al had 4 N at 1.91 Å. At a charge of −1, with one unpaired electron and 45% of the atoms' spin on one Sc and one La, it has 4 N at 2.29 to 2.40 Å, where Al had 4 N at 1.91 Å. At a charge of +2, with two unpaired electrons and 66% of the atoms' spin on two N, it has 4 N at 2.24 to 2.37 Å, where Al had 4 N at 1.91 Å.", "The defect's own relaxation in DD-RSH-CAM gained 0.25 eV at +2, 0.03 eV at +1, 0.01 eV at 0, 0.01 eV at −1, 0.02 eV at −2, 0.02 eV at −3 and 0.02 eV at −4. With self-interaction taken out, the study in r²SCAN traps a hole 0.82 eV from the valence-band top, at a charge of +1. Methods can differ by half an eV or more on such a carrier, even on one structure.", "At a charge of +1 the defect can capture an electron from the conduction-band bottom, which frees 4.90 eV. The atoms then move, by 2.0 amu^½ Å in mass-weighted distance, and give 0.77 eV to phonons, so the emission peaks at 4.12 eV. Of that relaxation, 0.21 eV is the correction for the cell's size, mostly for the ions' polarisation beyond it. The motion and its forces are only those within the cell. By the forces that set off that motion, the phonons' mean energy is 72 meV, and so the Huang–Rhys factor is 11. That makes the band 0.56 eV wide at half its height in the cold, and 0.59 eV at 300 K. The two states' parabolas cross 5.5 eV up, which is the classical barrier to capture without light. Any error in DD-RSH-CAM's gap passes into these energies. Stiff modes rule the phonons' mean energy, so the Huang–Rhys factor is a lower bound. This hybrid's light, as it's calculated here, wasn't checked against measurement.", "Where La has a partly filled d or f shell, its levels are less sure, since its starting structures and spins come from semilocal functionals, and a hybrid too can misplace such a shell.", "In the study in r²SCAN, the last hole at a charge of +2 is bound hardly more deeply, if at all, than one that traps itself in the perfect crystal, which gains 0.40 eV with its self-interaction avoided. So it may belong or pass to the host, and that charge may not be stable.", "The search can miss holes that are trapped on separate anions, and the hybrid was given a further start for them only where its notes say so, on one choice of atoms. So a state with several holes may lie lower than any here, by some tenths of an eV or more, which would move or add levels on the valence band's side."]}, "run_times": ["HSE06 single point, with a search for lower states, in our DFT code, 2 runs (64 atoms): 71 to 113 s each on 8 vCPUs (AMD EPYC, Intel Xeon).", "HSE06 relaxation, with a search for lower states, in our DFT code, 9 runs (64 atoms): 65 to 1,765 s each on 8 vCPUs (AMD EPYC, Intel Xeon).", "HSE06 band edges of the host in our DFT code (16 atoms): 15 s on 16 vCPUs (AMD EPYC).", "HSE06 relaxation of the host's own cell in our DFT code (16 atoms): 73 s on 8 vCPUs (Intel Xeon).", "HSE06 band edges of the host in our DFT code (16 atoms): 43 s on 8 vCPUs (AMD EPYC).", "DD-RSH-CAM single point, with a search for lower states, in our DFT code, 2 runs (64 atoms): 80 to 198 s each on 8 vCPUs (AMD EPYC).", "DD-RSH-CAM relaxation, with a search for lower states, in our DFT code, 9 runs (64 atoms): 95 to 1,964 s each on 8 vCPUs (AMD EPYC, Intel Xeon).", "DD-RSH-CAM band edges of the host in our DFT code (16 atoms): 23 s on 16 vCPUs (AMD EPYC).", "DD-RSH-CAM relaxation of the host's own cell in our DFT code (16 atoms): 127 s on 8 vCPUs (Intel Xeon).", "DD-RSH-CAM band edges of the host in our DFT code (16 atoms): 192 s on 8 vCPUs (Intel Xeon).", "HSE06 single point of a reference in our DFT code, 2 runs (1 to 4 atoms): 12 to 67 s each on 8 vCPUs (AMD EPYC).", "r²SCAN single point, with a search for lower states, in our DFT code, 4 runs (64 atoms): 20 to 108 s each on 8 vCPUs (AMD EPYC, Intel Xeon).", "r²SCAN single point of a reference in our DFT code, 2 runs (1 to 4 atoms): 3 to 13 s each on 8 vCPUs (AMD EPYC, Intel Xeon).", "G₀W₀ of the host in our DFT code (16 atoms): 19 s on 16 vCPUs (AMD EPYC).", "G₀W₀ of a doped supercell in our DFT code (64 atoms): 100 s on 16 vCPUs (Intel Xeon)."]}